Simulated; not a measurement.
{"material": "A free film of monoclinic (P2₁/c) Hf0.5Zr0.5O2 with (-111) faces, 8 layers of cations thick, at its crystal's own lattice, with 4 × (H2O taken up) on each face of the cell", "series": ["A free film of monoclinic (P2₁/c) Hf0.5Zr0.5O2 with (-111) faces, 8 layers of cations thick, at its crystal's own lattice, with both faces ended alike. What changes is the ending.", "A free film of monoclinic (P2₁/c) Hf0.5Zr0.5O2 with (-111) faces, at its crystal's own lattice, with 4 × (H2O taken up) on each face of the cell. What changes is the thickness.", "A free film of a compound in the phase monoclinic (P2₁/c) with (-111) faces, 8 layers of cations thick, at its crystal's own lattice, with 4 × (H2O taken up) on each face of the cell. What changes is the compound.", "A free film of Hf0.5Zr0.5O2 with faces that come from the fluorite cube's {111}, 8 layers of cations thick, at its crystal's own lattice, with 4 × (H2O taken up) on each face of the cell. What changes is the phase and its face."], "method": "Plane-wave PAW DFT in VASP 6.6.1, with static nuclei and a 600 eV cutoff, on a neutral periodic film of Zr16Hf16O72H16 with 14 Å of vacuum and a dipole correction. It was cut from the crystal's r²SCAN+rVV10 structure (indexed on a cell of 5.107, 5.209 and 5.268 Å at 90.0°, 99.2° and 90.0°), with a face of 6.726 × 7.295 Å at 63.6°. Hf and Zr fill alternate planes, which cross the film. Energies are on a 1×2 k-mesh that is shifted off Γ. Levels are on a 2×2 one with Γ, which can miss a band's edge, and so are HSE06's energies, as differences from r²SCAN+rVV10's. One-shot HSE06 is HSE06's energy and levels on r²SCAN+rVV10's orbitals, without self-consistency. There is no vibrational energy, substrate or electrode. The learned potential PET-MAD, with an electrostatic term of ours, relaxed 1467 arrangements of a face on 1 cut of the crystal, with the inside held, and then 48 whole films. It also relaxed 3 starts made from the forms that like films take at another thickness or strain, in a smaller cell or in a like compound, or from its own with Hf and Zr exchanged. With steps from PET-MAD, r²SCAN+rVV10 relaxed 8 structures, and this is the lowest that keeps the phase. The others ended +0.01, +0.01, +0.02, +0.02, +0.04, +0.05 and +0.08 eV from it. No larger cell was searched, and no other phase unless this film or a like one fell into it. Every atom was free, with no symmetry. The other functionals' values are single points on that structure and on its crystal's. By our own marks, a film keeps its phase if at most a twentieth of its middle layers' bonds break, as few are new, and as vectors they lie within 0.42 Å of the crystal's on average. A bond that moves by over 1.2 Å counts as broken.", "known_errors": ["r²SCAN+rVV10's adsorption energies of water, with no vibrations, against 10 heats measured on oxides' powders: 39% off on average (our mark is 25%), and 10 are too large in size; the changes between them are 59% off (mark 50%), and 26 of 33 go the right way. This missed our marks.", "r²SCAN+rVV10's adsorption energies of water and ammonia, with no vibrations, against 6 from thermal desorption off single faces of TiO2 and MgO: 24% off on average (our mark is 25%), and 5 are too large in size; the changes between them are 40% off (mark 50%), and 6 of 6 go the right way. This met our marks.", "r²SCAN+rVV10's surface energies with water, against 7 measured on powders: 62% off on average (our mark is 25%), and 0 are too large in size; the changes between them are 92% off (mark 50%), and 13 of 17 go the right way. This missed our marks.", "The crystals' ionisation energies in HSE06, one-shot or self-consistent, against 9 from photoemission on oxides and GaN: 7% off on average (our mark is 10%), and 3 are too large in size; the changes between them are 71% off (mark 50%), and 24 of 27 go the right way. This missed our marks.", "A search with twice the effort, from another seed, found a lower form, by over 0.02 J/m², in 3 of 34 films with an ending or moved ions that keep their phase. The largest gain was 0.09 J/m², or 8% of their mean surface energy.", "The records give the forms so found, but a film with no such start may have missed as much.", "With hydrogen on the faces, the levels depend on which of several nearly tied arrangements is lowest. In 33 of our first 94 watered films with several forms, those within 0.1 eV of each other differed by over 0.5 eV in the vacuum's step, and by up to 1.9 eV, or 30% of an ionisation energy.", "In PBEsol, Quantum ESPRESSO's energies for each area differ from VASP's by 1.1% on average, in 82 of our bare films.", "On average over the 306 of our bare Hf0.5Zr0.5O2 films that had both, one-shot HSE06 differs from self-consistent HSE06 by 0.2% in the energy for each area, +0.05 eV (+0.6%) in the ionisation energy and +0.13 eV (+2.4%) in the gap."], "doubts": ["Some of these results are doubtful; see the notes after them."], "thickness_at_the_crystal's_density_nm": 2.52, "r²SCAN+rVV10_phase": "Of the 134 bonds that its middle has as cut, it has broken 0, and it has made 0 new. As vectors they lie 0.01 Å from the crystal's. The coordination there is 6.7. So it keeps its phase.", "energies": {"about": "The film's energy over that of its crystal and the gases, for the area of its two faces, so it's their mean. The cell takes up 8 H2O, as free molecules at 0 K.", "surface_energy_J_per_m2": {"r²SCAN+rVV10": -0.398, "r²SCAN": -0.426, "PBEsol": -0.515, "LDA": -0.834, "one-shot HSE06": -0.303}, "the_compound's_usual_phase": "monoclinic (P2₁/c)", "the_film's_energy_over_that_phase's_crystal_and_the_gases_meV_per_cation": {"r²SCAN+rVV10": -68.3, "r²SCAN": -73.1, "PBEsol": -88.4, "LDA": -143.1, "one-shot HSE06": -52.0}, "coverage": "9.10 × (H2O taken up) per nm²", "energy_of_the_change_from_the_bare_film_eV": {"for": "each (H2O taken up)", "r²SCAN+rVV10": -1.253, "r²SCAN": -1.112, "PBEsol": -1.125, "LDA": -1.492, "one-shot HSE06": -0.949, "methods_agree_on_the_sign": "yes"}}, "r²SCAN+rVV10_stress": {"about": "The film's stress beyond its crystal's, as the mean of its two faces. It's positive where a face would shrink, and x is along the cell's first axis.", "surface_stress_N_per_m": {"xx": 1.17, "yy": 1.7, "xy": -0.09}}, "levels_eV": {"the_top's_vacuum_over_the_bottom's": {"r²SCAN+rVV10": -0.05, "r²SCAN": -0.05, "PBEsol": -0.03, "LDA": -0.05}, "about_the_edges": "Against the vacuum beside each face. The film's own edges are its last filled and first empty levels, wherever in the film they lie. The crystal's edges are those of the bulk, placed by the mean potential at the middle layers' cations, so they leave out surface states and confinement.", "the_film's_own_edges": {"r²SCAN+rVV10": {"top": {"ionisation_energy": 5.54, "electron_affinity": 1.23}, "bottom": {"ionisation_energy": 5.59, "electron_affinity": 1.28}, "gap": 4.31}, "one-shot HSE06": {"top": {"ionisation_energy": 6.27, "electron_affinity": 0.78}, "bottom": {"ionisation_energy": 6.32, "electron_affinity": 0.83}, "gap": 5.49}}, "the_crystal's_edges": {"r²SCAN+rVV10": {"top": {"ionisation_energy": 5.53, "electron_affinity": 1.26}, "bottom": {"ionisation_energy": 5.57, "electron_affinity": 1.3}, "gap": 4.27}, "one-shot HSE06": {"top": {"ionisation_energy": 6.26, "electron_affinity": 0.81}, "bottom": {"ionisation_energy": 6.3, "electron_affinity": 0.86}, "gap": 5.44}}, "change_in_the_crystal's_ionisation_energy_from_the_bare_film_as_the_faces'_mean": {"r²SCAN+rVV10": -1.67, "one-shot HSE06": -1.67, "methods_agree_on_the_sign": "yes"}}, "r²SCAN+rVV10_structure": {"about": "Coordinations are Hoppe's effective ones, with their weighted bond lengths. An anion's charge is Bader's, with its hydrogens'. A face's anions are those down to 1.2 Å under its outer layer of cations.", "space_group_within_0.05_A": "P1", "its_cut_leaves_two_like_faces": true, "the_crystal": {"coordination": 6.7, "bond_A": 2.134, "bader_charge_e": 2.67, "anions": ["4 O on 3 cations at 2.09 Å, -1.31 e", "4 O on 4 cations at 2.20 Å, -1.36 e"]}, "layers_of_cations_from_the_top": {"coordination": [6.7, 6.8, 6.7, 6.7, 6.7, 6.7, 6.8, 6.7], "bond_A": [2.143, 2.134, 2.134, 2.134, 2.134, 2.134, 2.134, 2.143], "bader_charge_e": [2.67, 2.67, 2.67, 2.66, 2.67, 2.67, 2.67, 2.67]}, "spacings_between_them_A": [3.14, 3.149, 3.149, 3.148, 3.149, 3.149, 3.14], "their_changes_from_the_crystal's_percent": [-0.2, 0.1, 0.1, 0.0, 0.1, 0.1, -0.2], "each_face's_anions_and_any_foreign_ones_inside": {"top": ["4 O on 3 cations at 2.13 Å, -1.32 e", "2 O on 4 cations at 2.18 Å, -1.35 e", "1 OH on 1 cation at 2.14 Å, -0.69 e", "1 OH on 2 cations at 2.17 Å, -0.69 e", "1 OH2 on 0 cations, -0.01 e", "2 OH2 on 1 cation at 2.33 Å, +0.01 e"], "bottom": ["4 O on 3 cations at 2.13 Å, -1.32 e", "2 O on 4 cations at 2.18 Å, -1.35 e", "1 OH on 1 cation at 2.17 Å, -0.70 e", "1 OH on 2 cations at 2.18 Å, -0.69 e", "1 OH2 on 0 cations, -0.01 e", "2 OH2 on 1 cation at 2.33 Å, +0.01 e"]}, "cell_A": [[6.726, 0.0, 0.0], [3.239, 6.537, 0.0], [0.0, 0.0, 44.4]], "fractional_positions": {"H": "0.7478 0.3996 0.8427; 0.5730 0.2066 0.8177; 0.6136 0.5086 0.8132; 0.3600 0.2002 0.8037; 0.5407 0.8059 0.8028; 0.2651 0.6953 0.8004; 0.0090 0.8146 0.7975; 0.8506 0.2073 0.7942; 0.9416 0.5861 0.2063; 0.7903 0.9902 0.2029; 0.5332 0.1036 0.2003; 0.2672 0.9834 0.1966; 0.4390 0.5899 0.1963; 0.1835 0.2844 0.1866; 0.2255 0.5848 0.1823; 0.0482 0.3950 0.1573", "O": "0.6877 0.3737 0.8245; 0.5191 0.1178 0.8072; 0.1268 0.6756 0.7997; 0.4969 0.7084 0.7940; 0.8830 0.1085 0.7779; 0.2270 0.2583 0.7662; 0.7797 0.7891 0.7604; 0.4764 0.4303 0.7557; 0.1998 0.8032 0.7428; 0.8727 0.4486 0.7334; 0.4346 0.9781 0.7282; 0.7851 0.1069 0.7205; 0.1755 0.4999 0.7058; 0.5356 0.6252 0.6973; 0.0899 0.1507 0.6919; 0.7774 0.7966 0.6823; 0.4989 0.1707 0.6717; 0.1785 0.8202 0.6627; 0.7398 0.3441 0.6582; 0.0937 0.4674 0.6495; 0.4833 0.8608 0.6343; 0.8391 0.9915 0.6263; 0.3945 0.5169 0.6214; 0.0825 0.1620 0.6119; 0.8047 0.5357 0.6007; 0.4834 0.1860 0.5918; 0.0455 0.7092 0.5873; 0.3977 0.8343 0.5784; 0.7884 0.2261 0.5636; 0.1444 0.3565 0.5554; 0.7001 0.8821 0.5503; 0.3877 0.5273 0.5410; 0.1096 0.9008 0.5296; 0.7888 0.5511 0.5209; 0.3505 0.0746 0.5164; 0.7027 0.1999 0.5076; 0.0940 0.5910 0.4927; 0.4497 0.7218 0.4845; 0.0052 0.2474 0.4795; 0.6931 0.8926 0.4702; 0.4150 0.2662 0.4588; 0.0939 0.9164 0.4500; 0.6559 0.4398 0.4455; 0.0082 0.5650 0.4366; 0.3991 0.9567 0.4218; 0.7550 0.0871 0.4136; 0.3106 0.6126 0.4086; 0.9982 0.2577 0.3991; 0.7203 0.6314 0.3879; 0.3994 0.2816 0.3790; 0.9613 0.8049 0.3745; 0.3137 0.9301 0.3659; 0.7032 0.3233 0.3507; 0.0605 0.4523 0.3426; 0.6155 0.9785 0.3377; 0.3038 0.6229 0.3282; 0.0252 0.9969 0.3175; 0.7044 0.6478 0.3084; 0.2647 0.1709 0.3035; 0.6204 0.2925 0.2945; 0.0117 0.6846 0.2797; 0.3655 0.8177 0.2725; 0.9214 0.3492 0.2669; 0.6020 0.9906 0.2574; 0.3255 0.3629 0.2443; 0.0146 0.0085 0.2401; 0.5720 0.5368 0.2345; 0.9102 0.6838 0.2226; 0.3049 0.0840 0.2057; 0.6691 0.1276 0.2014; 0.2806 0.6735 0.1925; 0.1076 0.4203 0.1756", "Hf": "0.5894 0.1156 0.7556; 0.5547 0.6681 0.7464; 0.8935 0.4864 0.6854; 0.8522 0.0365 0.6756; 0.1987 0.8515 0.6143; 0.1581 0.4015 0.6047; 0.5038 0.2170 0.5435; 0.4632 0.7669 0.5337; 0.8092 0.5821 0.4725; 0.7684 0.1322 0.4629; 0.1143 0.9473 0.4017; 0.0739 0.4972 0.3919; 0.4201 0.3125 0.3306; 0.3782 0.8639 0.3213; 0.7171 0.6810 0.2606; 0.6866 0.2302 0.2498", "Zr": "0.1092 0.5667 0.7509; 0.0804 0.1148 0.7400; 0.4198 0.9328 0.6791; 0.3772 0.4836 0.6700; 0.7238 0.2997 0.6085; 0.6834 0.8489 0.5987; 0.0296 0.6644 0.5375; 0.9882 0.2140 0.5280; 0.3346 0.0300 0.4666; 0.2938 0.5793 0.4570; 0.6398 0.3952 0.3956; 0.5990 0.9446 0.3862; 0.9459 0.7603 0.3247; 0.9044 0.3097 0.3151; 0.2433 0.1277 0.2538; 0.2087 0.6801 0.2447"}}, "notes_on_the_results": {"doubts": ["Some of its molecules are on no cation, and can turn at little cost, so its levels and the vacuum's step are those of just one of many nearly tied arrangements."]}, "run_times": ["a crystal's r²SCAN+rVV10 relaxation in VASP, with steps from PET-MAD (12 atoms): 255 s on 16 vCPUs (AMD EPYC).", "a search of the faces with the learned potential PET-MAD, 5 runs (96 to 120 atoms): 241 to 2,431 s each on 16 vCPUs (AMD EPYC, Intel Xeon).", "a film's r²SCAN+rVV10 relaxation in VASP, with steps from PET-MAD, 14 runs (96 to 120 atoms): 707 to 2,371 s each on 32 vCPUs (AMD EPYC, Intel Xeon).", "relaxations with the learned potential PET-MAD, 3 runs (96 to 120 atoms): 62 to 93 s each on 8 vCPUs (AMD EPYC, Intel Xeon).", "a film's single points in VASP, in r²SCAN+rVV10, r²SCAN, PBEsol and the LDA, with Bader's charges by critic2, 2 runs (96 to 120 atoms): 2,022 to 2,823 s each on 32 vCPUs (AMD EPYC, Intel Xeon).", "a film's one-shot HSE06 single point in VASP, after one in r²SCAN+rVV10, 2 runs (96 to 120 atoms): 2,191 to 3,802 s each on 32 vCPUs (AMD EPYC).", "a crystal's single points in VASP, in r²SCAN+rVV10, r²SCAN, PBEsol and the LDA, with Bader's charges by critic2 (12 atoms): 233 s on 8 vCPUs (AMD EPYC).", "a crystal's one-shot HSE06 single point in VASP, after one in r²SCAN+rVV10, 2 runs (12 atoms): 210 to 269 s each on 8 vCPUs (AMD EPYC).", "a crystal's single points in VASP, in r²SCAN+rVV10, r²SCAN, PBEsol and the LDA, with Bader's charges by critic2 (12 atoms): 322 s on 16 vCPUs (AMD EPYC).", "a molecule's r²SCAN+rVV10 relaxation in VASP, and its single points in the other functionals (3 atoms): 457 s on 16 vCPUs (AMD EPYC)."]}